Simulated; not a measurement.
{"formula": "NaVO3", "space_group": "C2/c", "property": "relaxed structure and ground state", "method": {"name": "r²SCAN0", "program": "dft", "in_general": "The crystal is relaxed with density functional theory in a plane-wave PAW code, using r²SCAN0, a hybrid of r²SCAN with a quarter of exact exchange, with spin. DFT starts from a learned potential's guess (PET-MAD or PET-OMat) where that lies near the starting structure, and from the starting structure too where the guess goes far. A few collinear magnetic orders are tried wherever a moment survives, and the relaxation keeps the starting symmetry unless such an order lowers it. All this is at 0 K, for perfectly ordered crystals, without zero-point energy, spin–orbit coupling, a Hubbard U or long-range dispersion forces. Here r²SCAN relaxes each crystal first and searches its magnetic orders. r²SCAN0 then relaxes it again on a coarser k-mesh, and its energy is corrected to the usual mesh by the change that r²SCAN shows between the two. In HSE06, where we tested it, that leaves an error of about 2 meV per atom in an insulator, and up to 20 in a metal. Where both functionals give a crystal no moments and a gap of over 0.15 eV, and r²SCAN shows that the coarser mesh displaces its structure, that is corrected in the same way.", "caveats": ["It was published in Cc, but has C2/c within 0.1 Å."]}, "values": {"volume_Å3_per_atom": 13.64, "density_g_per_cm3": 2.97, "formation_energy_eV_per_atom": -2.502, "band_gap_eV": 6.11, "least_direct_gap_eV": 6.14, "magnetic_order": "none"}, "structure": {"cell": {"a": 10.55, "b": 9.403, "c": 5.842, "beta": 109.66}, "sites": [["Na", "4e", 0, 0.0886, 0.25], ["Na", "4e", 0, 0.7172, 0.25], ["V", "8f", 0.2076, 0.4105, 0.2318], ["O", "8f", 0.1287, 0.0996, 0.6675], ["O", "8f", 0.1435, 0.2534, 0.1758], ["O", "8f", 0.1482, 0.4984, 0.4479]], "relaxed_in": "r²SCAN0", "starting_structure": "a measured one from the Crystallography Open Database", "before_relaxation": {"space_group": "Cc", "cell": {"a": 10.494, "b": 9.434, "c": 5.863, "beta": 108.8}, "sites": [["Na", "4a", 0, 0.088, 0], ["Na", "4a", 0, 0.295, 0.5], ["V", "4a", 0.2076, 0.4102, 0.9887], ["V", "4a", 0.2925, 0.0897, 0.5109], ["O", "4a", 0.127, 0.099, 0.414], ["O", "4a", 0.143, 0.252, 0.933], ["O", "4a", 0.147, 0.494, 0.213], ["O", "4a", 0.352, 0.008, 0.292], ["O", "4a", 0.356, 0.247, 0.574], ["O", "4a", 0.373, 0.399, 0.085]]}}, "measured": ["Measured at an unlisted temperature, in space group Cc: a = 10.494 Å, b = 9.434 Å, c = 5.863 Å and β = 108.80° (Ferroelectrics 9, 49, 1975; COD 1536810). The relaxed volume is 0.7% smaller. The relaxed crystal is more symmetric than the measured one: its cell's shape differs by strains of up to 1.0%, and its atoms are displaced by up to 0.12 Å."], "notes_on_the_results": {"notes": ["Relaxed NaVO₃: space group C2/c, 20 atoms in the primitive cell, 13.64 Å³ per atom, 2.97 g/cm³", "The crystal began in space group Cc with 20 atoms in the primitive cell, and ended within 0.03 Å of this higher symmetry.", "Neighbours: Na1 has 6 O (2 at 2.31, 2 at 2.36 and 2 at 2.38 Å) [NaO₆ octahedron, angles 84 to 96°]. Na2 has 6 O (2 at 2.34, 2 at 2.45 and 2 at 2.61 Å). V has 4 O at 1.61 to 1.79 Å [VO₄ tetrahedron, uneven bonds, angles 105 to 111°]. O1 has 1 V at 1.63 Å and 3 Na (1 at 2.34, 1 at 2.36 and 1 at 2.38 Å). O2 has 1 V at 1.61 Å and 2 Na at 2.31 and 2.45 Å. O3 has 2 V at 1.78 and 1.79 Å (141° apart) and 1 Na at 2.61 Å. The shortest Na–V distance is 3.16 Å, Na–Na 3.36 Å and V–V 3.37 Å.", "DFT ends in this structure both from the starting structure and from a learned potential's guess. Those two relaxations were in r²SCAN, from whose result r²SCAN0 went on.", "Formation energy: −2.502 eV per atom, from bcc Na (space group Im-3m), bcc V (space group Im-3m, ferromagnetic in the lowest state that our search found in r²SCAN0, unlike the real metal) and O₂ molecules.", "Magnetism: no moments.", "r²SCAN had relaxed the crystal to 13.84 Å³ per atom.", "The first relaxation, in r²SCAN, raised the starting structure's symmetry, so r²SCAN0 began with the higher symmetry.", "Band gap (r²SCAN0): 6.11 eV, indirect, from Γ to a point near k = (0.58, 0, −0.16). The least direct gap is 6.14 eV, at a point near k = (0.17, 0, −0.18). On this structure r²SCAN's gap is 3.80 eV, and its least direct gap is 3.83 eV. Here k is in the reciprocal axes of the conventional cell."]}, "run_times": {"this_calculation": ["r²SCAN single point, 3 runs (20 atoms): from 4 s (12 k-points) to 23 s (36 k-points, spin-polarised) on 4 vCPUs, summing to 47 s.", "r²SCAN single point (20 atoms, 144 k-points): 6 s on 16 vCPUs (AMD EPYC).", "r²SCAN relaxation (20 atoms, 36 k-points, 9 steps): 34 s on 4 vCPUs (Intel Xeon 6975P-C).", "r²SCAN relaxation, 2 runs (20 atoms): 5 s (30 k-points, 5 steps) and 6 s (144 k-points, 2 steps) on 16 vCPUs (AMD EPYC).", "r²SCAN0 relaxation (20 atoms, 12 k-points, 7 steps): 38 s on 16 vCPUs (AMD EPYC).", "r²SCAN single point with band energies, 2 runs (20 atoms, 36 k-points): 5 s (bands at 39 k-points) and 10 s (bands at 88 k-points) on 16 vCPUs (AMD EPYC).", "r²SCAN single point with band energies (20 atoms, 36 k-points, bands at 17 k-points): 5 s on 4 vCPUs (AMD EPYC).", "r²SCAN0 single point with band energies (20 atoms, 24 k-points, bands at 3 k-points): 19 s on 16 vCPUs (AMD EPYC).", "Together these used 29 vCPU-minutes."]}}